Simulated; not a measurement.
{"formula": "NdSmGeI2", "space_group": "P3m1", "property": "one free layer's structure and bands, and the energy to peel it off the crystal", "method": {"name": "r²SCAN+rVV10, with HSE06 for the gap that is marked so", "program": "our DFT code", "known_error": "In our tests its exfoliation energies lay within the wide scatter of measurements for three crystals and 35% under the one measurement for a fourth, the gaps of 11 monolayers were on average a fifth narrower than tunnelling spectra give on a substrate (which itself narrows them), and the ionisation energies of three dichalcogenides were within 0.15 eV of the usual values on a substrate, so that with the narrow gaps their affinities came out 0.4 to 0.6 eV too large, while wide-gap BN's ionisation energy was 1.5 eV too small. Those tests were all without HSE06."}, "notes": ["The layer is polar, so its ionisation energies and affinities are for its lower face and then its upper one, by the heights in its structure.", "The layer's values leave out spin–orbit coupling, which can narrow a gap by several tenths of an eV, and move its edges, where they have I states.", "The shortest contact between the crystal's layers is I–I.", "The layer was relaxed with about 14 Å of vacuum between its images, keeping its symmetry, and wasn't tested for distortions or unstable vibrations. Its cell is converged to about 0.3% by its stress, with any steps made between relaxations in fixed cells.", "The space group and the ground state are the bulk crystal's, as are the sizes of the errors in the later notes, though their warnings about the method hold for the layer too.", "The remaining notes are on the crystal's structure and ground state.", "Nd and Sm are calculated as trivalent, with their 4f electrons held in the core, so those moments and levels are left out. Their PAW files are pslibrary's, regenerated with an added f projector that was set by agreement with VASP.", "With spin–orbit coupling a gap in r²SCAN+rVV10 is usually too narrow, so it needn't be nearer the real one than the gap without.", "The ground state's values with spin–orbit coupling are our DFT code's without it, plus the changes that VASP finds in r²SCAN, since our DFT code can't add it with our PAW files that hold 4f electrons in the core."], "caution": "Some of these results are doubtful; see the notes after them.", "values": {"exfoliation_energy_meV_per_Å2": 13.3, "exfoliation_energy_meV_per_atom": 43, "exfoliation_energy_from_a_better_stacking_meV_per_Å2": 13.7, "layer_band_gap_eV": 0.33, "layer_gap_is_direct": false, "layer_least_direct_gap_eV": 0.56, "layer_valence_top_at": "Γ", "layer_conduction_bottom_at": "M", "layer_band_gap_hse06_eV": 0.5, "layer_ionisation_energy_eV": [4.94, 4.88], "layer_electron_affinity_eV": [4.61, 4.55], "layer_step_in_vacuum_level_eV": 0.07, "layer_magnetic_order_without_4f_moments": "none", "layer_thickness_between_outermost_nuclei_Å": 7.31, "layer_strain_when_freed_percent": 0.0, "layer_spacing_in_the_crystal_Å": 10.75, "shortest_contact_between_layers_Å": 4.25}, "structure": {"free_layer": {"layer_group_in_its_standard_setting": "p3m1", "cell": {"a": 4.318, "b": 4.318, "gamma": 120.0}, "columns": ["element", "x", "y", "height_Å"], "atoms": [["Nd", 0.3333, 0.6667, -1.594], ["Sm", 0.0, 0.0, 1.645], ["Ge", 0.6667, 0.3333, 0.05], ["I", 0.0, 0.0, -3.657], ["I", 0.3333, 0.6667, 3.657]], "relaxed_in": "r²SCAN+rVV10"}, "bulk_crystal": {"cell": {"a": 4.318, "c": 10.748}, "sites": [["Nd", "1a", 0, 0, 0], ["Sm", "1b", "1/3", "2/3", 0.3014], ["Ge", "1c", "2/3", "1/3", 0.1528], ["I", "1a", 0, 0, 0.4881], ["I", "1b", "1/3", "2/3", 0.8083]], "relaxed_in": "r²SCAN+rVV10", "starting_structure": "a calculated one from the Open Quantum Materials Database"}}, "ground_state": {"method": "r²SCAN+rVV10", "program": "our DFT code", "energy_above_hull_meV_per_atom": 3, "magnetic_order_without_4f_moments": "none"}, "notes_on_the_results": {"notes": ["By an estimate from runs of rigid layers, the crystal would gain 0.4 meV/Å² by sliding its layers to another stacking.", "Where the edges lie is less sure than the gap, since other valleys may come close.", "In HSE06, by our DFT code, at the same positions and without spin–orbit coupling or a dipole correction, the layer's gap is 0.50 eV, indirect by 0.28 eV. The crystal's gap in HSE06 is 0.40 eV.", "The band edges leave out the 4f levels of Nd and Sm, which may really lie in the gap and set the ionisation energy or the affinity.", "The remaining notes are on the crystal's structure and ground state.", "Sm's empty 4f level may really lie below the conduction band, and narrow the gap. Sm is really divalent in salts such as its diiodide, but is held trivalent here. So this crystal may really lie above a mixture that holds Sm²⁺. Nd is really divalent in salts such as its diiodide, but is held trivalent here. So this crystal may really lie above a mixture that holds Nd²⁺.", "The ground state's band edges weren't searched for again with spin–orbit coupling, so its gap with that may be too wide.", "In r²SCAN+rVV10, a gap as narrow as this crystal's is often half the real one, or less."]}, "run_times": {"this_property": ["Our DFT code, r²SCAN+rVV10 single point, 6 runs (5 atoms): from 9 s to 31 s (both of those: 196 k-points) on 4 vCPUs (Intel Xeon), summing to 1.8 min.", "Our DFT code, r²SCAN+rVV10 relaxation in a fixed cell (5 atoms, 49 k-points, cell with vacuum, 5 steps): 18 s on 4 vCPUs (Intel Xeon).", "Our DFT code, r²SCAN+rVV10 single point with band energies, 2 runs (5 atoms, 49 k-points, cell with vacuum): 19 s (bands at 33 k-points) and 31 s (bands at 72 k-points) on 4 vCPUs (Intel Xeon).", "Our DFT code, HSE06 single point with band energies, 3 runs (5 atoms): from 2.9 min (144 k-points, bands at 3 k-points) to 4.0 min (98 k-points, bands at 3 k-points, cell with vacuum) on 16 vCPUs, summing to 11 min.", "Together these used 3.1 vCPU-hours."]}}